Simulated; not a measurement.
{"series": "Core levels after adsorption of N on the metals, nitrides and oxides that meet in selective deposition", "what_changes": "the surface", "about": "These values are gathered from the members' own records, and the series may have further members that aren't given here. A pair of members is compared in the methods that have both. The methods disagree on it if two put it in opposite orders, each by more than any stated margin, and it's otherwise too close to tell if one is within that margin. Signs are counted likewise. A percentage is null where the mean size is within the margin. Agreement between methods doesn't show that they're right.", "quantities": [{"quantity": "N 1s binding energy from the Fermi level, in eV", "methods_and_checks": ["Plane-wave PAW DFT in VASP 6.6.1, as the difference of total energies with and without a core hole, corrected on a surface for the hole's periodic images. Each functional takes the same structure, which r²SCAN+rVV10 in our DFT code relaxed, mostly from a learned potential's proposal. Each element's binding energies are tied to one measured line, so the functionals' agreement on their size shows little, and it's their changes between members that test them. The runs have a frozen core, and on our test molecules r²SCAN's 2p shifts of Al, Si, P and S were on average 6 to 7% larger than all-electron PySCF's, by up to 0.6 eV, and some metals' were off by as large a share or more. A small shift whose initial- and final-state parts nearly cancel can be off by a larger one. A member with unlike atoms of an element gives the sort that its note names. Unless the quantity names an element, that atom can be of another element from one member to the next, as the one that binds comes first. Outside metals each face has its own zero, its vacuum level, so a change of binding energy between faces includes that of their potentials, and spectra wouldn't show it as it stands. Members can differ in their site and coverage, and their own records have the known errors."], "members": [{"member": "bare Cu(111)", "note": "1s of N, bonded to 3 Cu of the surface", "r²SCAN": 395.61, "RPBE": 395.77, "PBEsol": 396.01}, {"member": "bare Co(0001)", "note": "1s of N, bonded to 3 Co of the surface", "r²SCAN": 396.21, "RPBE": 396.51, "PBEsol": 396.77}, {"member": "bare Ru(0001)", "note": "1s of N, bonded to 3 Ru of the surface", "r²SCAN": 396.99, "RPBE": 397.09, "PBEsol": 397.3}, {"member": "Ru(0001), with a quarter layer of O in hcp hollows (2×2)", "note": "1s of N, bonded to 3 Ru of the surface", "r²SCAN": 396.86, "RPBE": 396.97, "PBEsol": 397.18}, {"member": "bare Mo(110)", "note": "1s of N, bonded to 3 Mo of the surface", "r²SCAN": 396.36, "RPBE": 396.45, "PBEsol": 396.66}, {"member": "Mo(110), with half a layer of O in threefold hollows (2×1)", "note": "1s of N, bonded to 4 Mo of the surface", "r²SCAN": 396.9, "RPBE": 397.01, "PBEsol": 397.23}, {"member": "bare W(110)", "note": "1s of N, bonded to 4 W of the surface; its sort is unchecked against measurements", "r²SCAN": 396.68, "RPBE": 396.78, "PBEsol": 396.99}, {"member": "bare TiN(100)", "note": "1s of N, bonded to N and 5 Ti of the surface; its sort is unchecked against measurements", "r²SCAN": 398.35, "RPBE": 398.34, "PBEsol": 398.56}, {"member": "TiN(111), with a full layer of O in the places of the next N, and H on one O in three", "note": "1s of N, bonded to 3 Ti of the surface; its sort is unchecked against measurements", "r²SCAN": 396.0, "RPBE": 395.97, "PBEsol": 396.18}], "agreement": {"margin": 0.1, "all methods": {"on_each_member's_sign": {"agree": 9, "disagree": 0}, "on_each_pair's_order": {"agree": 33, "disagree": 1, "too_close_to_tell": 2}}, "RPBE against r²SCAN": {"on_each_member's_sign": {"agree": 9, "disagree": 0}, "on_each_pair's_order": {"agree": 33, "disagree": 0, "too_close_to_tell": 3}, "mean_difference": 0.103, "mean_absolute_difference_as_percent_of_the_mean_size": 0.0, "mean_absolute_difference_in_changes_between_members_as_percent_of_their_mean_size": 11.9}, "PBEsol against r²SCAN": {"on_each_member's_sign": {"agree": 9, "disagree": 0}, "on_each_pair's_order": {"agree": 33, "disagree": 1, "too_close_to_tell": 2}, "mean_difference": 0.324, "mean_absolute_difference_as_percent_of_the_mean_size": 0.1, "mean_absolute_difference_in_changes_between_members_as_percent_of_their_mean_size": 13.7}}}, {"quantity": "shift from the substrate's own line, of a surface atom that the species has changed, in eV", "methods_and_checks": ["Plane-wave PAW DFT in VASP 6.6.1, as the difference of total energies with and without a core hole, corrected on a surface for the hole's periodic images. Each functional takes the same structure, which r²SCAN+rVV10 in our DFT code relaxed, mostly from a learned potential's proposal. Each element's binding energies are tied to one measured line, so the functionals' agreement on their size shows little, and it's their changes between members that test them. The runs have a frozen core, and on our test molecules r²SCAN's 2p shifts of Al, Si, P and S were on average 6 to 7% larger than all-electron PySCF's, by up to 0.6 eV, and some metals' were off by as large a share or more. A small shift whose initial- and final-state parts nearly cancel can be off by a larger one. A member with unlike atoms of an element gives the sort that its note names. Unless the quantity names an element, that atom can be of another element from one member to the next, as the one that binds comes first. Outside metals each face has its own zero, its vacuum level, so a change of binding energy between faces includes that of their potentials, and spectra wouldn't show it as it stands. Members can differ in their site and coverage, and their own records have the known errors."], "members": [{"member": "bare Cu(111)", "note": "2p3/2 of surface Cu bonded to 9 Cu, and to N of the species", "r²SCAN": -0.04, "RPBE": -0.02, "PBEsol": -0.01}, {"member": "bare Co(0001)", "note": "2p3/2 of surface Co bonded to 9 Co, and to N of the species; its own record has a doubt", "r²SCAN": 0.11, "RPBE": 0.04, "PBEsol": 0.03}, {"member": "bare Ru(0001)", "note": "3d5/2 of surface Ru bonded to 9 Ru, and to N of the species", "r²SCAN": -0.02, "RPBE": -0.04, "PBEsol": -0.03}, {"member": "Ru(0001), with a quarter layer of O in hcp hollows (2×2)", "note": "3d5/2 of surface Ru bonded to 9 Ru, and to N of the species", "r²SCAN": -0.08, "RPBE": -0.09, "PBEsol": -0.08}, {"member": "bare Mo(110)", "note": "3d5/2 of surface Mo bonded to 10 Mo, and to N of the species", "r²SCAN": 0.06, "RPBE": 0.02, "PBEsol": 0.02}, {"member": "Mo(110), with half a layer of O in threefold hollows (2×1)", "note": "3d5/2 of surface Mo bonded to O and 9 Mo, and to N of the species", "r²SCAN": 0.14, "RPBE": 0.09, "PBEsol": 0.07}, {"member": "bare W(110)", "note": "4f7/2 of surface W bonded to 10 W, and to N of the species; its sort is unchecked against measurements", "r²SCAN": 0.02, "RPBE": 0.0, "PBEsol": 0.0}, {"member": "bare TiN(100)", "note": "2p3/2 of surface Ti bonded to 4 N, and to N of the species; its sort is unchecked against measurements", "r²SCAN": -0.08, "RPBE": -0.1, "PBEsol": -0.11}, {"member": "TiN(111), with a full layer of O in the places of the next N, and H on one O in three", "note": "2p3/2 of surface Ti bonded to 3 O, and to N of the species; its sort is unchecked against measurements", "r²SCAN": 1.12, "RPBE": 0.97, "PBEsol": 0.91}, {"member": "amorphous SiO₂ with 4.1 OH per nm²", "note": "2p3/2 of surface Si bonded to 3 O, and to N of the species; its sort is unchecked against measurements", "r²SCAN": -0.28, "HSE06": -0.24, "PBEsol": -0.28}, {"member": "amorphous SiO₂ with 4.1 Si–CH₃ per nm²", "note": "2p3/2 of surface Si bonded to 2 O and C, and to N of the species; its sort is unchecked against measurements", "r²SCAN": -1.12, "HSE06": -1.07, "PBEsol": -1.07}], "agreement": {"margin": 0.1, "all methods": {"on_each_member's_sign": {"agree": 3, "disagree": 0, "too_close_to_tell": 8}, "on_each_pair's_order": {"agree": 32, "disagree": 0, "too_close_to_tell": 23}}, "PBEsol against r²SCAN": {"on_each_member's_sign": {"agree": 3, "disagree": 0, "too_close_to_tell": 8}, "on_each_pair's_order": {"agree": 32, "disagree": 0, "too_close_to_tell": 23}, "mean_difference": -0.0345, "mean_absolute_difference_as_percent_of_the_mean_size": 17.6, "mean_absolute_difference_in_changes_between_members_as_percent_of_their_mean_size": 14.9}, "RPBE against r²SCAN": {"on_each_member's_sign": {"agree": 1, "disagree": 0, "too_close_to_tell": 8}, "on_each_pair's_order": {"agree": 16, "disagree": 0, "too_close_to_tell": 20}, "mean_difference": -0.04, "mean_absolute_difference_as_percent_of_the_mean_size": 24.0, "mean_absolute_difference_in_changes_between_members_as_percent_of_their_mean_size": 16.1}, "HSE06 against r²SCAN": {"on_each_member's_sign": {"agree": 2, "disagree": 0}, "on_each_pair's_order": {"agree": 1, "disagree": 0}, "mean_difference": 0.045, "mean_absolute_difference_as_percent_of_the_mean_size": 6.4, "mean_absolute_difference_in_changes_between_members_as_percent_of_their_mean_size": 1.2}}}, {"quantity": "N 1s binding energy from the clean face's vacuum level, in eV", "methods_and_checks": ["Plane-wave PAW DFT in VASP 6.6.1, as the difference of total energies with and without a core hole, corrected on a surface for the hole's periodic images. Each functional takes the same structure, which r²SCAN+rVV10 in our DFT code relaxed, mostly from a learned potential's proposal. Each element's binding energies are tied to one measured line, so the functionals' agreement on their size shows little, and it's their changes between members that test them. The runs have a frozen core, and on our test molecules r²SCAN's 2p shifts of Al, Si, P and S were on average 6 to 7% larger than all-electron PySCF's, by up to 0.6 eV, and some metals' were off by as large a share or more. A small shift whose initial- and final-state parts nearly cancel can be off by a larger one. A member with unlike atoms of an element gives the sort that its note names. Unless the quantity names an element, that atom can be of another element from one member to the next, as the one that binds comes first. Outside metals each face has its own zero, its vacuum level, so a change of binding energy between faces includes that of their potentials, and spectra wouldn't show it as it stands. Members can differ in their site and coverage, and their own records have the known errors."], "members": [{"member": "amorphous SiO₂ with 4.1 OH per nm²", "note": "1s of N, bonded to O and Si of the surface; its own record has a doubt; its sort is unchecked against measurements. Its energy was slow to settle, probably as electrons drifted into a level that the hole pulls down, so every functional's value may include some or all of that transfer.", "HSE06": 406.06, "PBEsol": 405.59}, {"member": "amorphous SiO₂ with 4.1 Si–CH₃ per nm²", "note": "1s of N, bonded to O and Si of the surface; its own record has a doubt; its sort is unchecked against measurements. Its energy was slow to settle, probably as electrons drifted into a level that the hole pulls down, so every functional's value may include some or all of that transfer.", "HSE06": 404.94, "PBEsol": 404.34}]}]}